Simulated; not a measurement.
{"formula": "C10H9CuN3O6PV", "space_group": "P-1", "property": "refractive index and optical absorption", "method": {"name": "r²SCAN+rVV10 by independent particles, moved to HSE06's gap, without excitons, local fields, phonons or spin–orbit coupling", "program": "dft", "known_error": "We have no test on magnets, and in our tests on 54 other crystals with direct gaps over 1.2 eV, it missed the refractive index measured below the gap by 3% on average."}, "notes": ["The onsets share the error of HSE06's gap. In our tests on nine magnetic oxides of copper, HSE06's gap was always wider than the measured one, by 1.4 eV on average.", "Coordinates of k are in the reciprocal axes of the conventional cell.", "The remaining notes are on the crystal's structure and ground state.", "r²SCAN binds monovalent Cu in oxides too weakly against divalent Cu and the metal, by about 0.1 eV for each Cu atom in our test against measurement. So it makes Cu₂O unstable against CuO and Cu, though the real one is stable.", "Without a U, the gap in r²SCAN+rVV10 of a compound with moments on an open d shell can be several times too narrow.", "r²SCAN+rVV10 can choose the wrong magnetic order, or give one to a crystal that really has none."], "caution": "Some of these results are doubtful; see the notes after them.", "values": {"refractive_index_at_long_wavelengths": 1.86, "electronic_permittivity": 3.46, "refractive_index_at_589_nm": 1.92, "refractive_index_at_589_nm_by_polarisation": {"at 18° from a": 1.69, "at 18° from c": 1.96, "at 24° from b": 2.08}, "birefringence_at_long_wavelengths": 0.353, "birefringence_at_589_nm": 0.398, "abbe_number": 20, "onset_of_direct_absorption_at_1_per_μm_eV": 3.72, "onset_above_band_gap_eV": 0.97, "onset_of_direct_absorption_at_10_per_μm_eV": 4.5, "direct_absorption_at_589_nm_per_μm": 0, "efficiency_of_an_ideal_solar_cell_0.5_μm_thick_by_direct_absorption_percent": 2.0}, "structure": {"cell": {"a": 7.258, "b": 9.206, "c": 10.339, "alpha": 110.41, "beta": 107.27, "gamma": 86.62}, "sites": [["Cu", "2i", 0.1984, 0.5156, 0.2564], ["V", "2i", 0.4084, 0.6908, 0.1032], ["C", "2i", -0.0164, 0.7831, 0.8079], ["C", "2i", 0.0323, 0.0722, 0.3459], ["C", "2i", 0.0267, 0.918, 0.7918], ["C", "2i", 0.1299, 0.198, 0.461], ["C", "2i", 0.1709, 0.3315, 0.4362], ["C", "2i", 0.3247, 0.798, 0.4815], ["C", "2i", 0.3214, 0.6007, 0.5717], ["C", "2i", 0.4198, 0.9008, 0.6155], ["C", "2i", 0.4196, 0.6997, 0.7119], ["C", "2i", 0.4706, 0.8494, 0.7331], ["P", "2i", 0.1864, 0.3768, 0.9188], ["O", "2i", 0.0222, 0.3266, 0.7823], ["O", "2i", 0.1397, 0.3875, 0.0546], ["O", "2i", 0.3546, 0.2593, 0.9023], ["O", "2i", 0.2813, 0.5368, 0.9368], ["O", "2i", 0.2862, 0.8431, 0.1269], ["O", "2i", 0.4254, 0.62, 0.2335], ["N", "2i", 0.1162, 0.3404, 0.3034], ["N", "2i", 0.2796, 0.6491, 0.4587], ["N", "2i", 0.2719, 0.4527, 0.5548], ["H", "2i", 0.0006, 0.9666, 0.3609], ["H", "2i", 0.026, 0.7699, 0.9123], ["H", "2i", 0.1053, 0.0135, 0.8852], ["H", "2i", 0.2821, 0.8301, 0.3859], ["H", "2i", 0.1724, 0.1991, 0.5711], ["H", "2i", 0.3323, 0.4249, 0.645], ["H", "2i", 0.4558, 1.0183, 0.6281], ["H", "2i", 0.4514, 0.0728, 0.1605], ["H", "2i", 0.4528, 0.6552, 0.7999]], "relaxed_in": "r²SCAN+rVV10", "starting_structure": "a measured one from the Crystallography Open Database"}, "ground_state": {"method": "r²SCAN+rVV10", "program": "dft", "energy_above_hull_meV_per_atom": 196, "magnetic_order": "ferromagnetic", "kind_of_order_is_decided_in_this_method": false}, "notes_on_the_results": {"notes": ["Every transition is moved up by 1.47 eV, which makes the least direct gap 2.85 eV, as in HSE06. The band gap in HSE06 is 2.74 eV, and without phonons nothing is absorbed between the two.", "The transition across r²SCAN+rVV10's least direct gap, at a point near k = (0.16, 0.42, −0.64), is forbidden or nearly so: its Kane energy 2|p|²/m is under 0.01 eV. The first transition at that point whose mean Kane energy is 1 eV or more lies 1.95 eV higher.", "Direct absorption that is under 1 per μm, but can still matter in a thick piece, begins at the least direct gap of 2.85 eV.", "Some polarisation reaches 1 per μm at 2.89 eV, and each has done so by 3.81 eV. But they don't all reach it at once until 4.17 eV.", "Up to 10 eV, the mean ε₂, smoothed by 0.1 eV, has 5 peaks, of which the lowest in energy and the most prominent are 3.5 at 4.9 eV, 4.0 at 5.3 eV, 2.6 at 6.0 eV and 3.5 at 7.1 eV.", "Sunlight (AM1.5G) offers 3.6 mA/cm² above the band gap of 2.74 eV, of which a film 500 nm thick on a mirror, with no reflection at its front, absorbs 0.9 by direct transitions. With only the radiative loss of a perfect absorber with that gap, a film's efficiency would be 2.0%. That is as uncertain as the absorption near the edge.", "The shift exceeds the gap that it corrects, so the strength of the absorption near the edge is uncertain. Where that absorption is strong, the index is uncertain too, even at long wavelengths. In a magnet one shift for all transitions is crude, and those within an ion's own shell, which colour many such crystals, are missing. Local fields would lower the index and the absorption most for light polarised perpendicular to its chains.", "The remaining notes are on the crystal's structure and ground state.", "The crystal's relaxation moved far from the starting structure.", "Its volume ends 8% smaller and its cell's b ends 7% shorter than in the measured structure from which it began. The calculation leaves out thermal and zero-point expansion.", "The magnetic order is undecided, since the lowest states are too close to rank with confidence.", "The gap depends on the order: in r²SCAN+rVV10 and on the same k-points, another state, with opposed spins and no net moment, has a gap that is 0.06 eV wider."]}, "run_times": {"this_property": ["HSE06 single point with band energies (62 atoms, 12 k-points, bands at 7 k-points, spin-polarised): 84 s on 32 vCPUs (AMD EPYC).", "r²SCAN+rVV10 single point with independent-particle optics (62 atoms, 72 k-points, 298 bands, k·p interpolation between the k-points, spin-polarised): 3.4 min on 16 vCPUs (AMD EPYC).", "r²SCAN+rVV10 single point with independent-particle optics (62 atoms, 72 k-points, 1 k-point for the optics, 84 empty bands, spin-polarised): 3.3 min on 16 vCPUs (AMD EPYC).", "Together these used 2.5 vCPU-hours."]}}